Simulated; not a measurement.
{"formula": "Am3O4Br", "space_group": "Cmcm", "property": "Bader charges", "method": {"name": "r²SCAN, with Bader's analysis of the density", "program": "our DFT code", "known_error": "In our tests on over 100 crystals, our DFT code's and VASP's mean charges of an element differed by 0.01 e in the median, and by about 0.3 e at most, in perchlorates, where our DFT code's match a calculation with all the electrons."}, "notes": ["A Bader charge is not an oxidation state: in a salt it's usually smaller, and in an alloy it also counts how the atoms share the space.", "Our own script averages the atoms' charges, and gives any maximum of the density on a bond between two like atoms of a non-metal or metalloid to those atoms.", "The values leave out spin–orbit coupling.", "The remaining notes are on the crystal's structure and ground state.", "Nearly all the compounds of Am from which the hull is built are copies of like elements' compounds, so a missing competing phase is likelier than usual.", "A partly filled 5f shell has several states in r²SCAN, and a calculation can end in one that is up to 0.1 eV per atom above the lowest, with another gap and another ranking of the magnetic orders. In our tests against measurement, r²SCAN bound trivalent americium too weakly, by about 0.8 eV for each Am atom, and tetravalent by 0.4. So it can make americium divalent where it really isn't.", "The ground state's moments on americium are the spins alone, without the orbital moments that spin–orbit coupling brings. In trivalent americium, the usual kind, the orbital moment cancels the spin, so americium may really have no moment.", "r²SCAN puts the filled 5f levels of americium too high and the empty ones too low, so the real gap may be much wider than r²SCAN's, as it was by 1.5 to 2 eV in our tests of three dioxides.", "The ground state's two gaps alone don't show whether spin–orbit coupling has inverted the bands.", "With spin–orbit coupling a gap in r²SCAN is usually too narrow, unless the bands are inverted, so it needn't be nearer the real one than the gap without.", "r²SCAN can choose the wrong magnetic order, or give one to a crystal that really has none."], "structure": {"cell": {"a": 4.213, "b": 12.106, "c": 11.848}, "sites": [["Am", "4c", 0, 0.3729, 0.25], ["Am", "8f", 0, 0.3258, 0.5983], ["O", "4c", 0, 0.5651, 0.25], ["O", "4c", 0, 0.8046, 0.25], ["O", "8f", 0, 0.2645, 0.087], ["Br", "4a", 0, 0, 0]], "relaxed_in": "r²SCAN", "starting_structure": "a guess, made by putting other elements into another crystal's structure, with its cell estimated from like compounds, by learned potentials and a fit to DFT's volumes"}, "values": {"mean_charges_e": {"Am": 2.01, "O": -1.32, "Br": -0.78}, "mean_basin_volumes_Å3": {"Am": 19.2, "O": 14.7, "Br": 34.4}}, "ground_state": {"method": "r²SCAN", "program": "our DFT code", "energy_above_hull_meV_per_atom": 0, "magnetic_order": "ferromagnetic"}, "run_times": {"this_property": ["Our DFT code, r²SCAN single point with Bader charges (16 atoms, 180 k-points, spin-polarised): 34 s on 16 vCPUs (AMD EPYC)."]}}